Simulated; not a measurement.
{"formula": "Tl2Fe2O7", "space_group": "R-3m", "property": "electric field gradients and quadrupole couplings", "method": {"name": "r²SCAN+U (U = 2.5 eV on Fe)", "program": "dft", "known_error": "In our tests on 74 crystals, none a known magnet or with a U, 83 quadrupole couplings lay typically 10% from the measured ones, but small ones can be far off, and in four salts with nearly degenerate d orbitals Fe's Mössbauer splittings were mostly 1.6 to 3 times too large."}, "notes": ["The gradients are for atoms at rest. Vzz is the tensor's principal value of largest size. A coupling is the size of eQVzz/h, for the isotope's tabulated quadrupole moment Q (Stone, IAEA, INDC(NDS)-0833, 2021). A site's number counts its element's sites in the structure's order.", "Spin–orbit coupling is left out, which can move the gradients at and beside Tl. In our tests it moved some heavy elements' by next to nothing, and Bi's in Bi₂Se₃ by over half.", "We haven't compared a gradient at Tl1 and Tl2 with measurement, so the known error doesn't cover it.", "The gradients are those of the magnetic state, whose order, uneven filling of the orbitals or slight distortion can give a site a gradient or an asymmetry that the structure's symmetry forbids. Where it makes a site's atoms differ, the largest is given. An NQR line leaves out the hyperfine field of that order, which would split it.", "The remaining notes are on the crystal's structure and ground state.", "r²SCAN+U can choose the wrong magnetic order, or give one to a crystal that really has none."], "caution": "Some of these results are doubtful; see the notes after them.", "values": {"sites": {"Tl1": {"Vzz_1e21_V_per_m2": -23.0, "asymmetry": 0.0}, "Tl2": {"Vzz_1e21_V_per_m2": -19.7, "asymmetry": 0.87}, "Fe1": {"Vzz_1e21_V_per_m2": 3.02, "asymmetry": 0.0}, "Fe2": {"Vzz_1e21_V_per_m2": 1.66, "asymmetry": 0.23}, "O1": {"Vzz_1e21_V_per_m2": 0.71, "asymmetry": 0.0, "Vzz_axis": "along c (towards a neighbouring Tl)", "isotope": "17O", "quadrupole_coupling_size_MHz": 0.439, "highest_NQR_line_MHz": 0.132}, "O2": {"Vzz_1e21_V_per_m2": 9.84, "asymmetry": 0.52, "Vzz_axis": "at right angles to c", "isotope": "17O", "quadrupole_coupling_size_MHz": 6.09, "highest_NQR_line_MHz": 1.74}, "O3": {"Vzz_1e21_V_per_m2": 6.22, "asymmetry": 0.43, "Vzz_axis": "towards a neighbouring Fe", "isotope": "17O", "quadrupole_coupling_size_MHz": 3.85, "highest_NQR_line_MHz": 1.12}}}, "structure": {"cell": {"a": 7.06, "c": 17.52}, "sites": [["Tl", "3a", 0, 0, 0], ["Tl", "9d", 0.5, 0, 0.5], ["Fe", "3b", 0, 0, 0.5], ["Fe", "9e", 0.5, 0, 0], ["O", "6c", 0, 0, 0.1225], ["O", "18h", 0.1338, 0.8662, 0.6867], ["O", "18h", 0.1412, 0.8588, 0.4427]], "relaxed_in": "r²SCAN+U (U = 2.5 eV on Fe)", "starting_structure": "a guess, made by putting other elements into another crystal's structure, and relaxing or resizing it with learned potentials"}, "ground_state": {"method": "r²SCAN+U", "program": "dft", "energy_above_hull_meV_per_atom": 100, "magnetic_order": "ferromagnetic", "kind_of_order_is_decided_in_this_method": false}, "notes_on_the_results": {"notes": ["By Löwdin's projections, O1's p orbital along the axis of Vzz holds 1.62 electrons, and the two across it 1.64 each on average; O2's p orbital along the axis of Vzz holds 1.50 electrons, and the two across it 1.73 each on average; O3's p orbital along the axis of Vzz holds 1.56 electrons, and the two across it 1.71 each on average. These counts move charge from anions to cations, so they compare only between sites with like neighbours, and to about 0.03 electron. In our tests such counts followed large changes of a gradient, but not always those of about 10%.", "At Tl1, Tl2, Fe1 and Fe2, a coarser mesh of k-points may change the gradient by up to a quarter, or by 0.04 × 10²¹ V/m² where it is small.", "Where the asymmetry is near 1, Vzz's sign and axis say little.", "The remaining notes are on the crystal's structure and ground state.", "The crystal's relaxation began in space group Fd-3m with 22 atoms in the primitive cell, and didn't keep that symmetry.", "The magnetic order is undecided, since the lowest states are too close to rank with confidence.", "The electrons with a U may settle in several states, and this is the lowest that a search found in this cell.", "The crystal comes out as a metal with its U, which suits insulators: a U favours moments, and an order of charges or orbitals that would open a gap can be missed."]}, "run_times": {"this_property": ["r²SCAN+U single point with electric field gradients, 2 runs (44 atoms, spin-polarised): 57 s (108 k-points) and 60 s (242 k-points) on 16 vCPUs.", "r²SCAN+U single point (44 atoms, 256 k-points, spin-polarised): 69 s on 16 vCPUs (AMD EPYC).", "Together these used 50 vCPU-minutes."]}}